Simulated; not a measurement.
{"formula": "Zr4NiAu", "space_group": "P4/mcc", "property": "plasma frequency and Fermi velocity", "method": {"name": "r²SCAN", "program": "The DFT code and BoltzTraP2 26.3.1", "known_error": "In our tests on 28 metals, its plasma frequencies missed the measured ones by 13% in the median and were mostly too high, most of all in the magnets Fe and FeSn, at 1.7 and 2.6 times the measured."}, "notes": ["BoltzTraP2 interpolated the bands from 1440 irreducible k-points. The sums over the Fermi surface are at 300 K, without spin–orbit coupling. The plasma frequency is Drude's, unscreened. All electrons are taken to have one mean free path λ, which isn't calculated. Correlations that make electrons heavier are left out."], "values": {"plasma_frequency_eV": 2.46, "rms_fermi_velocity_1e5_m_per_s": 2.34, "resistivity_times_mean_free_path_1e-16_ohm_m2": 20.5, "lowest_plasma_frequency_eV": 2.24, "highest_plasma_frequency_eV": 2.86, "resistivity_times_mean_free_path_along_best_axis_1e-16_ohm_m2": 14.9, "resistivity_times_mean_free_path_along_worst_axis_1e-16_ohm_m2": 25.2}, "structure": {"cell": {"a": 6.634, "c": 5.405}, "sites": [["Zr", "8m", 0.1483, 0.3291, 0], ["Ni", "2a", 0, 0, 0.25], ["Au", "2c", 0.5, 0.5, 0.25]], "relaxed_in": "r²SCAN", "starting_structure": "a calculated one from the Alexandria database"}, "ground_state": {"method": "r²SCAN", "program": "dft", "energy_above_hull_meV_per_atom": 58, "magnetic_order": "none"}, "notes_on_the_results": {"notes": ["The plasma frequency is 2.24 eV in the ab plane and 2.86 along c, with a root mean square of 2.46. On their own k-mesh, these sums have 0.84 states per eV and atom at the Fermi level.", "The resistivity times λ is 25.2 × 10⁻¹⁶ Ω m² in the ab plane and 14.9 along c, with a harmonic mean of 20.5."]}, "run_times": {"this_property": ["r²SCAN single point with band energies (12 atoms, 180 k-points, bands at 42 k-points): 37 s on 4 vCPUs (Intel Xeon).", "r²SCAN single point with band energies, 9 runs (12 atoms, 180 k-points): from 6 s (bands at 100 k-points) to 51 s (bands at 720 k-points) on 16 vCPUs, summing to 3.8 min.", "BoltzTraP2, band interpolation and Boltzmann transport, 5 runs (12 atoms): from 2 s (13 bands, 42 irreducible k-points) to 16 s (15 bands, 1,440 irreducible k-points) on 4 vCPUs (AMD EPYC), summing to 29 s.", "Together these used 66 vCPU-minutes."]}}